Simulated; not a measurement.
{"formula": "PdAuIn2", "space_group": "P-3m1", "property": "surface energy and work function", "of": {"face": "(1 0 -1 0)", "termination": "In, with PdAu at 1.22 Å beneath it as cut"}, "method": {"name": "r²SCAN on a slab", "program": "dft", "known_error": "In our r²SCAN tests, work functions were 0.2 eV too low on average and up to 0.7 (37 faces of 16 crystals), and five elements' mean surface energies within 21% of measurement; compounds' are untested."}, "notes": ["The surface stress is rough: in our test on one face of a metal, it went from 0.8 to 1.9 N/m with the mesh and the thickness.", "The cut breaks 8.6 Au–In (2.85 Å) and 8.6 Pd–In (2.76 Å) bonds per nm², for the two new faces together.", "The slab is bare and stoichiometric. A learned potential (PET-OMat) chose its cut and starting positions, from which r²SCAN relaxed it. A reconstruction may have been missed, and no other thickness was tried.", "The values leave out spin–orbit coupling."], "structure": {"cell": {"a": 4.233, "c": 5.484}, "sites": [["Pd", "1a", 0, 0, 0], ["Au", "1b", 0, 0, 0.5], ["In", "2d", "1/3", "2/3", 0.2332]], "relaxed_in": "r²SCAN", "starting_structure": "a calculated one, made by putting other elements into a structure from the Materials Project or the Crystallography Open Database and relaxing it with the learned potential PET-OMat", "slab": {"atoms": 16, "thickness_A": 14.7, "surface_cell": {"a": 4.23, "b": 5.48, "gamma": 90.0}}}, "values": {"surface_energy_J_per_m2": 0.75, "work_function_eV": 4.0, "tensile_surface_stress_averaged_over_directions_N_per_m": -0.5, "outer_atoms_move_out_from_slab_middle_A": {"In": -0.24}}, "ground_state": {"method": "r²SCAN", "program": "dft", "energy_above_hull_meV_per_atom": 14, "magnetic_order": "none"}, "run_times": {"this_property": ["The learned potential PET-OMat, first guess at the structure, which DFT may not use (4 atoms): 10 s on 4 vCPUs (Intel Xeon).", "The learned potential PET-OMat, screening and relaxations of candidate slabs, 3 runs (at most 112 atoms): from 27 s (1 face) to 1.9 min (12 faces) on 16 vCPUs, summing to 2.8 min.", "r²SCAN relaxation in a fixed cell, 5 runs (cell with vacuum): from 14 s (12 atoms, 81 k-points, 4 steps) to 3.6 min (40 atoms, 30 k-points, 5 steps) on 16 vCPUs, summing to 5.3 min.", "r²SCAN single point, 6 runs: from 33 s (24 atoms, 104 k-points, cell with vacuum) to 2.7 min (40 atoms, 56 k-points, cell with vacuum) on 16 vCPUs, summing to 7.3 min.", "r²SCAN single point, 4 runs: from 26 s (4 atoms, 2,028 k-points) to 1.8 min (4 atoms, 2,340 k-points) on 4 vCPUs (Intel Xeon), summing to 4.8 min.", "Together these used 4.4 vCPU-hours.", "These runs were for 5 cuts of its faces together."]}}